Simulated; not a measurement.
{"formula": "Sr7Zr(BO3)6", "space_group": "R-3", "property": "lattice thermal conductivity", "of": {"temperature_K": 600}, "method": {"name": "the phonons' Boltzmann equation with three-phonon, four-phonon and isotope scattering, and wave-like tunnelling between branches, on forces from r²SCAN", "program": "The DFT code, phono3py 4.13 and FourPhonon 1.3, with our own scripts for the force constants", "known_error": "In our tests near 300 K, some in PBEsol, crystals that were too anharmonic for this method or had imaginary modes came out at 0.3 to 4 times the measured value."}, "notes": ["The crystal is taken as perfectly ordered, and any mixing of its elements on one kind of site, as in a solid solution, would usually lower the conductivity, and greatly if their masses differ widely.", "An element's sites are numbered in the order in which the structure lists them.", "Wavevectors q are in the reciprocal axes of the conventional cell.", "The remaining notes are on the crystal's structure and ground state.", "The gap in r²SCAN is typically 20 to 30% too narrow, by our tests."], "caution": "Some of these results are doubtful; see the notes after them.", "structure": {"cell": {"a": 12.511, "c": 9.448}, "sites": [["Sr", "3a", 0, 0, 0], ["Sr", "18f", 0.0415, 0.4618, 0.3177], ["Zr", "3b", 0, 0, 0.5], ["B", "18f", 0.055, 0.1997, 0.2426], ["O", "18f", 0.0093, 0.7441, 0.7973], ["O", "18f", 0.0423, 0.1575, 0.3837], ["O", "18f", 0.0501, 0.8678, 0.1564]], "relaxed_in": "r²SCAN", "starting_structure": "a calculated one from the Materials Cloud three-dimensional crystals database, as copied in the data set Massive Atomic Diversity"}, "values": {"conductivity_W_per_m_K": null}, "ground_state": {"method": "r²SCAN", "program": "dft", "energy_above_hull_meV_per_atom": 0, "magnetic_order": "none"}, "notes_on_the_results": {"notes": ["The conductivity isn't settled, since at 600 K the calculated widths of its phonons are on average 11.4% of their frequencies, and we trust this perturbation theory only up to 8%. Without four-phonon scattering, whose calculated rates are unsure once they are so high, the mean width would be 7.1%. The fitted force constants give no imaginary phonon.", "The solution itself came to 0.85 W/(m K), as a mean over directions. That and the figures below may be far off, and count as no values. In our tests, crystals that were too anharmonic mostly came out at 0.4 to 0.9 times their measured conductivities, but CuI at 4 times. The force constants were fitted to the forces in 48 randomly displaced supercells, with Born charges found by perturbation theory with r²SCAN.", "By direction, the solution came to 0.79 W/(m K) in the plane of a and b, and 0.97 along c.", "The heat capacity is 2.69 MJ/(m³ K). In displacements as large as classical thermal motion's, the cubic forces are 20% of the harmonic ones. The strongest bonds set that figure, which says little of a loosely held atom. Over all the modes, most of which carry little heat, the phonons' widths are on average 11.4% of their frequencies, and would be 7.1% without four-phonon scattering. Four-phonon collisions make 35% of the scattering of those that carry the heat.", "Half of the heat is carried by phonons below 46 cm⁻¹, and nine tenths below 260, in a spectrum that reaches 1391 and whose widest gap runs from 967 to 1150. Half is carried by free paths of over 1.8 nm, in modes that hold 0.53% of the heat capacity. Half is carried by phonons that are faster than 2.4 km/s, and half by those that live longer than 0.84 ps. These medians follow whichever modes still carry the heat, so more scattering can raise them.", "By frequency, in steps of 50 cm⁻¹ from zero, the shares of the heat are 52, 21, 9, 4, 2, 3, 2 and 3%, with 3% above 400. By branch, counted from the lowest at each wavevector, the first 6 carry 25, 29, 6, 1, 3 and 2%, and the other 90 together 32%.", "These are the 8 modes with the largest shares of the heat on this mesh of 135 wavevectors, each with its number of equivalent wavevectors, its frequency, speed and lifetime, and their joint share: branch 2 at q = (1/3, 0, 0), ×6, 33 cm⁻¹, 3.1 km/s, 4.0 ps, 13.4%; branch 1 at q = (1/3, 0, 0), ×6, 29 cm⁻¹, 2.8 km/s, 4.2 ps, 11.5%; branch 1 at q = (1/3, 0, 1/5), ×6, 36 cm⁻¹, 2.6 km/s, 2.5 ps, 5.0%; branch 2 at q = (0, 1/3, 1/5), ×6, 35 cm⁻¹, 2.5 km/s, 2.6 ps, 4.8%; branch 2 at q = (1/3, 0, 1/5), ×6, 39 cm⁻¹, 2.7 km/s, 1.5 ps, 3.0%; branch 2 at q = (0, 0, 1/5), ×2, 23 cm⁻¹, 3.1 km/s, 3.8 ps, 3.0%; branch 1 at q = (0, 0, 1/5), ×2, 23 cm⁻¹, 3.1 km/s, 3.8 ps, 3.0%; branch 1 at q = (0, 1/3, 1/5), ×6, 33 cm⁻¹, 2.5 km/s, 1.3 ps, 2.2%. The modes nearest Γ also stand for the longer waves that the mesh misses, so their shares, and those of the lowest frequencies, depend on the mesh. The four-phonon rates are sampled at random, so the lifetime and share of a mode that is scattered mostly that way can be far off.", "It would be 20% higher without four-phonon scattering, 1% higher with one isotope of each element, and 1% higher by relaxation times. Tunnelling between modes gives 72% of it, or 0.61 W/(m K), which is left out of the shares of the heat above. Our own correction for the longest sound waves, which phono3py's mesh samples poorly, gives 5% of the conductivity. In grains of 100 nm, whose walls scatter every phonon, it is 0.84 W/(m K), or 99% as much. Of the heat in those grains, tunnelling aside, half is carried below 50 cm⁻¹ and nine tenths below 266, and the lowest three branches carry 59%. With the bulk crystal's tunnelling, the conductivity within such a grain is 0.77 W/(m K) along a, 0.77 along b and 0.96 along c. Tunnelling isn't calculated again for the mean values without four-phonon scattering, with one isotope of each element and in grains, but is held at 0.61 W/(m K).", "By the fitted force constants, the lowest optical mode at Γ is 57 cm⁻¹, with 63% of its kinetic energy on Sr (63% on Sr2) and 36% on O (19% on O1 and 13% on O3); and the lowest mode of the waves that double the cell, at q = (1/2, 0, 1/2), is 53 cm⁻¹, with 60% of its kinetic energy on Sr (60% on Sr2), 23% on O (13% on O2) and 14% on Zr.", "At 600 K its phonons are strongly damped. Heat then also shifts their frequencies, which is left out, and can change the value by a third or more.", "A separate calculation of its harmonic spectrum, by frozen waves, found no imaginary mode at its own wavevectors."]}, "run_times": {"this_property": ["Drawing of randomly displaced supercells: 4 s on 4 vCPUs (AMD EPYC).", "r²SCAN single point, 52 runs: from 9 s (96 atoms, 2 k-points) to 64 s (160 atoms, 2×2×2 k-mesh) on 16 vCPUs, summing to 18 min.", "r²SCAN DFPT permittivity and Born charges with their ground state (32 atoms, 3×3×3 k-mesh, further k-points of its own for the field's response): 18 s on 16 vCPUs (AMD EPYC).", "phono3py and FourPhonon, phonon Boltzmann transport with three-phonon scattering and randomly sampled four-phonon processes, after a fit of force constants to given forces (32 atoms, 135 three-phonon q-points): 7.3 min on 16 vCPUs (AMD EPYC).", "Together these used 7.0 vCPU-hours."]}}